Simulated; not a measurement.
{"formula": "C4H12F6N10Si", "space_group": "P-1", "property": "electric field gradients and quadrupole couplings", "method": {"name": "r²SCAN+rVV10", "program": "dft", "known_error": "In our tests on 74 crystals, 83 quadrupole couplings of various elements lay typically 10% from the measured ones, and within 25% four times in five, though small ones can be far off."}, "notes": ["The gradients are for atoms at rest. Vzz is the tensor's principal value of largest size. A coupling is the size of eQVzz/h, for the isotope's tabulated quadrupole moment Q (Stone, IAEA, INDC(NDS)-0833, 2021). A site's number counts its element's sites in the structure's order.", "Our tests had no ²H, and no ¹⁴N in a molecule. Where water or a CH₃, NH₃ or NH₄ group turns, a measured coupling is an average, and can be far smaller.", "The remaining notes are on the crystal's structure and ground state.", "In a crystal of molecules, the gap in r²SCAN+rVV10 was typically 35 to 45% narrower than by G₀W₀ in our tests."], "caution": "Some of these results are doubtful; see the notes after them.", "structure": {"cell": {"a": 6.086, "b": 7.372, "c": 7.385, "alpha": 97.72, "beta": 106.95, "gamma": 110.67}, "sites": [["Si", "1a", 0, 0, 0], ["C", "2i", 0.1478, 0.7795, 0.4989], ["C", "2i", 0.2475, 0.4075, 0.6925], ["N", "2i", 0.0925, 0.4675, 0.7529], ["N", "2i", 0.0977, 0.2478, 0.5351], ["N", "2i", 0.159, 0.6457, 0.3696], ["N", "2i", 0.342, 0.9335, 0.6418], ["N", "2i", 0.4966, 0.484, 0.768], ["H", "2i", 0.1344, 0.5935, 0.8552], ["H", "2i", 0.1538, 0.1735, 0.4431], ["H", "2i", 0.31, -0.008, 0.7591], ["H", "2i", 0.4038, 0.575, 0.2929], ["H", "2i", 0.408, 0.3828, 0.1273], ["H", "2i", 0.4839, 0.0652, 0.3278], ["F", "2i", 0.0381, 0.7865, 0.9452], ["F", "2i", 0.1607, 0.0368, 0.2425], ["F", "2i", 0.2743, 0.1317, 0.9721]], "relaxed_in": "r²SCAN+rVV10", "starting_structure": "a calculated one from the Materials Project"}, "values": {"sites": {"Si": {"Vzz_1e21_V_per_m2": -0.76, "asymmetry": 0.92}, "C1": {"Vzz_1e21_V_per_m2": -1.73, "asymmetry": 0.16}, "C2": {"Vzz_1e21_V_per_m2": 1.2, "asymmetry": 0.85}, "N1": {"Vzz_1e21_V_per_m2": -9.27, "asymmetry": 0.6, "Vzz_axis": "at 86° to the line to its nearest atom, an H", "isotope": "14N", "quadrupole_coupling_size_MHz": 4.58, "highest_NQR_line_MHz": 4.12}, "N2": {"Vzz_1e21_V_per_m2": -7.25, "asymmetry": 0.4, "Vzz_axis": "at 87° to the line to its nearest atom, an H", "isotope": "14N", "quadrupole_coupling_size_MHz": 3.58, "highest_NQR_line_MHz": 3.04}, "N3": {"Vzz_1e21_V_per_m2": 10.2, "asymmetry": 0.13, "Vzz_axis": "at 57° to its shortest bond (to C)", "isotope": "14N", "quadrupole_coupling_size_MHz": 5.05, "highest_NQR_line_MHz": 3.95}, "N4": {"Vzz_1e21_V_per_m2": -8.48, "asymmetry": 0.43, "Vzz_axis": "at 77° to the line to its nearest atom, an H", "isotope": "14N", "quadrupole_coupling_size_MHz": 4.19, "highest_NQR_line_MHz": 3.59}, "N5": {"Vzz_1e21_V_per_m2": -7.99, "asymmetry": 0.5, "Vzz_axis": "at 87° to the line to its nearest atom, an H", "isotope": "14N", "quadrupole_coupling_size_MHz": 3.95, "highest_NQR_line_MHz": 3.45}, "H1": {"Vzz_1e21_V_per_m2": 3.25, "asymmetry": 0.19, "isotope": "2H", "quadrupole_coupling_size_MHz": 0.224, "highest_NQR_line_MHz": 0.179}, "H2": {"Vzz_1e21_V_per_m2": 2.96, "asymmetry": 0.19, "isotope": "2H", "quadrupole_coupling_size_MHz": 0.205, "highest_NQR_line_MHz": 0.163}, "H3": {"Vzz_1e21_V_per_m2": 3.33, "asymmetry": 0.19, "isotope": "2H", "quadrupole_coupling_size_MHz": 0.23, "highest_NQR_line_MHz": 0.184}, "H4": {"Vzz_1e21_V_per_m2": 2.91, "asymmetry": 0.22, "isotope": "2H", "quadrupole_coupling_size_MHz": 0.201, "highest_NQR_line_MHz": 0.162}, "H5": {"Vzz_1e21_V_per_m2": 3.24, "asymmetry": 0.18, "isotope": "2H", "quadrupole_coupling_size_MHz": 0.224, "highest_NQR_line_MHz": 0.178}, "H6": {"Vzz_1e21_V_per_m2": 3.34, "asymmetry": 0.18, "isotope": "2H", "quadrupole_coupling_size_MHz": 0.231, "highest_NQR_line_MHz": 0.184}, "F1": {"Vzz_1e21_V_per_m2": 12.6, "asymmetry": 0.04}, "F2": {"Vzz_1e21_V_per_m2": 11.7, "asymmetry": 0.19}, "F3": {"Vzz_1e21_V_per_m2": 11.0, "asymmetry": 0.28}}}, "ground_state": {"method": "r²SCAN+rVV10", "program": "dft", "energy_above_hull_meV_per_atom": 79, "magnetic_order": "none"}, "notes_on_the_results": {"notes": ["By Löwdin's projections, N1's p orbital along the axis of Vzz holds 1.59 electrons, and the two across it 1.18 each on average; N3's p orbital along the axis of Vzz holds 0.96 electrons, and the two across it 1.45 each on average; N4's p orbital along the axis of Vzz holds 1.71 electrons, and the two across it 1.28 each on average. These counts move charge from anions to cations, so they compare only between sites with like neighbours, and to about 0.03 electron. In our tests such counts followed large changes of a gradient, but not always those of about 10%.", "Where the asymmetry is near 1, Vzz's sign and axis say little."]}, "run_times": {"this_property": ["r²SCAN+rVV10 single point with electric field gradients (33 atoms, 150 k-points): 17 s on 16 vCPUs (Intel Xeon).", "r²SCAN+rVV10 single point (33 atoms, 150 k-points): 16 s on 16 vCPUs (AMD EPYC).", "Together these used 8.8 vCPU-minutes."]}}